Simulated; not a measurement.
{"formula": "C10H18O4S2", "space_group": "P2_1/c", "property": "Bader charges", "method": {"name": "r²SCAN+rVV10, with Bader's analysis of the density", "program": "our DFT code", "known_error": "In our tests on over 100 crystals, our DFT code's and VASP's mean charges of an element differed by 0.01 e in the median, and by about 0.3 e at most, in perchlorates, where our DFT code's match a calculation with all the electrons."}, "notes": ["Sites are numbered by element in the order of the structure's list, and are given only where an element's atoms differ by 0.05 e or more.", "A Bader charge is not an oxidation state: in a salt it's usually smaller, and in an alloy it also counts how the atoms share the space.", "Our own script averages the atoms' charges, and gives any maximum of the density on a bond between two like atoms of a non-metal or metalloid to those atoms.", "The remaining notes are on the crystal's structure and ground state.", "In a crystal of molecules, the gap in r²SCAN+rVV10 was typically 35 to 45% narrower than by G₀W₀ in our tests."], "values": {"mean_charges_e": {"C": -0.09, "H": 0.04, "O": -1.36, "S": 2.79}, "charges_of_unlike_sites_e": {"C1": -0.31, "C2": -0.03, "C3": -0.04, "C4": -0.04, "C5": -0.06}, "mean_basin_volumes_Å3": {"C": 9.6, "H": 6.5, "O": 17.9, "S": 6.2}}, "structure": {"cell": {"a": 5.618, "b": 10.542, "c": 11.891, "beta": 117.89}, "sites": [["C", "4e", 0.1029, 0.0293, 0.0305], ["C", "4e", 0.1411, 0.2509, 0.2187], ["C", "4e", 0.3288, 0.0403, 0.323], ["C", "4e", 0.3546, 0.7196, 0.1546], ["C", "4e", 0.3738, 0.1573, 0.26], ["H", "4e", 0.051, 0.7059, 0.3438], ["H", "4e", 0.1351, 0.2168, 0.8045], ["H", "4e", 0.1354, 0.5047, 0.7625], ["H", "4e", 0.1706, 0.1666, 0.6716], ["H", "4e", 0.1892, 0.6517, 0.1244], ["H", "4e", 0.3263, 0.072, 0.4098], ["H", "4e", 0.3153, 0.7008, 0.702], ["H", "4e", 0.3648, 0.7557, 0.0711], ["H", "4e", 0.4905, 0.5289, 0.849], ["O", "4e", 0.3947, 0.2212, 0.0477], ["O", "4e", 0.385, 0.5196, 0.3473], ["S", "4e", 0.3999, 0.11, 0.1195]], "relaxed_in": "r²SCAN+rVV10", "starting_structure": "a measured one from the Crystallography Open Database"}, "ground_state": {"method": "r²SCAN+rVV10", "program": "our DFT code", "energy_above_hull_meV_per_atom": 224, "magnetic_order": "none"}, "notes_on_the_results": {"notes": ["The basins leave out 5% of the cell, where the density is under 0.001 electrons per bohr³."]}, "run_times": {"this_property": ["Our DFT code, r²SCAN+rVV10 single point with Bader charges (68 atoms, 72 k-points): 40 s on 16 vCPUs (AMD EPYC)."]}}